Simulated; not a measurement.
{"formula": "Rb2ReI4Br2", "space_group": "C2/m", "property": "electric field gradients and quadrupole couplings", "method": {"name": "r²SCAN+rVV10", "program": "dft", "known_error": "In our tests on 74 crystals, none a known magnet or with a U, 83 quadrupole couplings lay typically 10% from the measured ones, but small ones can be far off, and in four salts with nearly degenerate d orbitals Fe's Mössbauer splittings were mostly 1.6 to 3 times too large."}, "notes": ["The gradients are for atoms at rest. Vzz is the tensor's principal value of largest size. A coupling is the size of eQVzz/h, for the isotope's tabulated quadrupole moment Q (Stone, IAEA, INDC(NDS)-0833, 2021). A site's number counts its element's sites in the structure's order. The gradients are calculated with harder PAW data than usual, which can change the gradients at elements other than Re by about a tenth.", "Spin–orbit coupling is left out, which can move the gradients at and beside Re and I. In our tests it moved some heavy elements' by next to nothing, and Bi's in Bi₂Se₃ by over half.", "The gradients are those of the magnetic state, whose order, uneven filling of the orbitals or slight distortion can give a site a gradient or an asymmetry that the structure's symmetry forbids. Where it makes a site's atoms differ, the largest is given. An NQR line leaves out the hyperfine field of that order, which would split it.", "The remaining notes are on the crystal's structure and ground state.", "Without a U, the gap in r²SCAN+rVV10 of a compound with moments on an open d shell can be several times too narrow.", "With spin–orbit coupling a gap in r²SCAN+rVV10 is usually too narrow, so it needn't be nearer the real one than the gap without.", "The magnetic orders were compared without spin–orbit coupling, which is strong on Re, and can change which is lowest.", "r²SCAN+rVV10 can choose the wrong magnetic order, or give one to a crystal that really has none."], "values": {"sites": {"Rb": {"Vzz_1e21_V_per_m2": 0.57, "asymmetry": 0.33, "isotope": "87Rb", "quadrupole_coupling_size_MHz": 1.85, "highest_NQR_line_MHz": 0.939}, "Re": {"Vzz_1e21_V_per_m2": -6.05, "asymmetry": 0.34, "Vzz_axis": "towards a neighbouring Br", "isotope": "187Re", "quadrupole_coupling_size_MHz": 284, "highest_NQR_line_MHz": 83.3}, "I1": {"Vzz_1e21_V_per_m2": 48.8, "asymmetry": 0.05, "isotope": "127I", "quadrupole_coupling_size_MHz": 811, "highest_NQR_line_MHz": 243}, "I2": {"Vzz_1e21_V_per_m2": 49.2, "asymmetry": 0.11, "isotope": "127I", "quadrupole_coupling_size_MHz": 819, "highest_NQR_line_MHz": 245}, "Br": {"Vzz_1e21_V_per_m2": 32.1, "asymmetry": 0.02, "isotope": "79Br", "quadrupole_coupling_size_MHz": 240, "highest_NQR_line_MHz": 120}}}, "structure": {"cell": {"a": 11.169, "b": 11.42, "c": 7.639, "beta": 137.14}, "sites": [["Rb", "4h", 0, 0.2272, 0.5], ["Re", "2a", 0, 0, 0], ["I", "4g", 0, 0.2399, 0], ["I", "4i", 0.2809, 0, 0.0768], ["Br", "4i", 0.2076, 0, 0.4794]], "relaxed_in": "r²SCAN+rVV10", "starting_structure": "a calculated one from the Alexandria database"}, "ground_state": {"method": "r²SCAN+rVV10", "program": "dft", "energy_above_hull_meV_per_atom": 2, "magnetic_order": "antiferromagnetic"}, "notes_on_the_results": {"notes": ["By Löwdin's projections, Re's d orbitals hold 5.54 electrons, and dxy + dx²−y² − (dxz + dyz)/2 − dz² is +0.07, with z along the axis of Vzz. These counts move charge from anions to cations, so they compare only between sites with like neighbours, and to about 0.03 electron. A positive imbalance makes Vzz more positive, but uneven p orbitals, which aren't counted, often outweigh it."]}, "run_times": {"this_property": ["r²SCAN+rVV10 single point with electric field gradients (18 atoms, 64 k-points, spin-polarised, 800 eV cutoff): 3.0 min on 16 vCPUs (Intel Xeon).", "r²SCAN+rVV10 single point (18 atoms, 64 k-points, spin-polarised): 50 s on 16 vCPUs (AMD EPYC).", "Together these used 61 vCPU-minutes."]}}